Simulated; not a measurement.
{"formula": "LiCa3OsO6", "space_group": "R-3c", "property": "relaxed structure and ground state", "method": {"name": "r²SCAN+D4", "program": "dft", "in_general": "The crystal is relaxed with density functional theory in a plane-wave PAW code, using r²SCAN+D4, with spin. That is r²SCAN, a meta-GGA functional, with the D4 correction for dispersion forces. DFT starts from a learned potential's guess (PET-MAD or PET-OMat) where that lies near the starting structure, and from the starting structure too where the guess goes far. A few collinear magnetic orders are tried wherever a moment survives, and the relaxation keeps the starting symmetry unless such an order lowers it. All this is at 0 K, for perfectly ordered crystals, without zero-point energy, spin–orbit coupling or a Hubbard U. D4 adds an attraction between pairs of atoms, whose strength goes by their elements, their numbers of neighbours and their estimated charges, and a term for triples. For many elements the pairs' strength can change abruptly with the number of neighbours, which put steps of up to 40 meV per atom in the energies of their measured crystals as we scaled the cells. Such steps turned up with Be, Na, Mg, K, Ca, Cr, Mn, Fe, Co, Ni, Rb, Sr, Tc, Ru, Pd, In, Sn, Cs, Ba, Eu, Re, Os, Tl and Pb, though seldom with some of them. Smaller ones, of up to about 7 meV per atom, also turned up with some of the other elements, most often Mo and W."}, "notes": ["The dispersion term of r²SCAN+D4 can change abruptly with an atom's number of neighbours. As we scaled measured crystals' cells, this put steps of up to 25 meV per atom in the energies of some with Ca, and of up to 13 meV per atom in the energies of some with Os. We didn't check this crystal or its elements' references for such a step. One could make its cell and energy wrong."], "structure": {"cell": {"a": 9.23, "c": 10.72}, "sites": [["Li", "6a", 0, 0, 0.25], ["Ca", "18e", 0.3548, 0, 0.25], ["Os", "6b", 0, 0, 0], ["O", "36f", 0.0286, 0.1849, 0.3934]], "relaxed_in": "r²SCAN+D4", "starting_structure": "a measured one from the Crystallography Open Database", "before_relaxation": {"space_group": "R-3c", "cell": {"a": 9.274, "c": 10.78}, "sites": [["Li", "6a", 0, 0, 0.25], ["Ca", "18e", 0.3543, 0, 0.25], ["Os", "6b", 0, 0, 0], ["O", "36f", 0.0277, 0.1835, 0.3943]]}}, "values": {"volume_Å3_per_atom": 11.98, "density_g_per_cm3": 5.21, "formation_energy_eV_per_atom": -2.552, "band_gap_eV": 1.46, "least_direct_gap_eV": 1.46, "magnetic_order": "antiferromagnetic", "net_spin_moment_μB_per_formula_unit": 0.0, "largest_atomic_spin_moment_μB": 1.31}, "measured": ["Measured at 290 K: a = 9.274 Å and c = 10.780 Å (Shi et al., Journal of the American Chemical Society, 2010; COD 4102563). The relaxed volume is 1.5% smaller. In the measured cell, the relaxed fractional coordinates put every atom within 0.02 Å of its measured place."], "notes_on_the_results": {"notes": ["Relaxed LiCa₃OsO₆: space group R-3c, 22 atoms in the primitive cell, 11.98 Å³ per atom, 5.21 g/cm³", "Neighbours: Li has 6 O at 2.21 Å [distorted LiO₆ trigonal prism]. Ca has 8 O at 2.30 to 2.73 Å. Os has 6 O at 1.96 Å [OsO₆ octahedron]. O has 1 Os at 1.96 Å, 1 Li at 2.21 Å and 4 Ca at 2.30 to 2.73 Å. The shortest Li–Os distance is 2.68 Å, Ca–Os 3.11 Å, Li–Ca 3.27 Å and Ca–Ca 3.48 Å.", "Formation energy: −2.552 eV per atom, from bcc Li (space group Im-3m), fcc Ca (space group Fm-3m), hcp Os (space group P6_3/mmc) and O₂ molecules.", "Magnetism: antiferromagnetic, with no net moment. Spins are opposed in all of the Os–Os pairs at 5.36 Å and in all at 5.62 Å. The spins form alternating (101) layers, 3.2 Å apart. The moments within atomic spheres, whose radii are about 0.4 of each atom's shortest bond and so grow with it, are Os ±1.31, O ±0.11 μB.", "This is the lowest state found from seven collinear starts. On the structure relaxed from parallel spins, rougher runs with fewer k-points give the states these energies in meV per Os, by the share of Os–Os pairs that are opposed: this order (all at 5.36 Å, all at 5.62 Å and none at 6.42 Å), −52; all at 5.36 Å, 1/3 at 5.62 Å and 2/3 at 6.42 Å, −37; half at 5.36 Å, half at 5.62 Å and all at 6.42 Å, −32; half at 5.36 Å, half at 5.62 Å and 1/3 at 6.42 Å, −28; parallel, 0. With the full k-points, and relaxed only where that promised a gain, this state lies 52 meV per Os below parallel spins. Relaxing this order promised next to no gain, so its structure is the one to which the parallel start relaxed. The list leaves out further states, from −22 up.", "Band gap (r²SCAN+D4): 1.46 eV, direct, at the zone-boundary point k = (0.5, 0, 0.5). Here k is in the reciprocal axes of the conventional cell."]}, "run_times": {"this_calculation": ["The learned potential PET-MAD, first guess at the structure, which DFT may not use (22 atoms): 15 s on 4 vCPUs (Intel Xeon).", "r²SCAN+D4 single point, 5 runs (22 atoms): from 12 s (54 k-points, light settings) to 28 s (54 k-points, spin-polarised) on 4 vCPUs (Intel Xeon), summing to 94 s.", "r²SCAN+D4 single point, 7 runs (spin-polarised): from 7 s to 22 s (both of those: 22 atoms, 175 k-points) on 16 vCPUs, summing to 1.9 min.", "r²SCAN+D4 relaxation (22 atoms, 108 k-points, spin-polarised, 6 steps): 25 s on 16 vCPUs (Intel Xeon).", "r²SCAN+D4 single point with band energies, 2 runs (22 atoms, 175 k-points, spin-polarised): 9 s (bands at 14 k-points) and 12 s (bands at 47 k-points) on 16 vCPUs (AMD EPYC).", "Together these used 50 vCPU-minutes."]}}